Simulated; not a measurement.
{"formula": "CsAgSe", "space_group": "Cmcm", "property": "orbital make-up of the electronic states", "method": {"name": "r²SCAN+rVV10, with Löwdin's projections of the states", "program": "our DFT code", "known_error": "In our tests on 61 crystals, our DFT code and VASP agreed within 0.05 eV on a centre and 1 point on a share nine times in ten, but another choice of orbitals often changes a share by 10 to 60% of itself, and typically moves a centre by 0.1 eV, or by 0.3 for an early metal's d and 0.7 for a metal's p."}, "notes": ["Our DFT code projects the states on free atoms' orbitals, made orthogonal by Löwdin's method, and our own script averages over energy, so counts and shares are approximate.", "A shell's centre is the mean energy of the middle 80% of its filled states, over all its element's atoms, and its marks are the means around their 10% and 90% points. Its count includes its share of the bonds, so a formally empty shell has one too.", "Energies are from the valence-band top, and states are counted down to −12 eV, or −17 for Cs 5p and Se 4p. A shell may have gaps between its marks, so its centre is a mean and needn't be a level. Weight in a distant band can pull a mark far out, and the centre too.", "The shares of the highest filled and the lowest empty state are means over any states that are degenerate with them. Those within 0.3 eV can differ, since a flatter band nearby can outweigh that state.", "The empty d shell of Cs isn't projected on, so the other atoms' shares take in part of that weight.", "These states are calculated without spin–orbit coupling, which would split Cs 5p and Se 4p.", "The remaining notes are on the crystal's structure and ground state.", "r²SCAN+rVV10 puts Cu's and Ag's filled d levels too high, so such a compound's gap is typically 0.6 to 1.1 eV too narrow, and can close."], "caution": "Some of these results are doubtful; see the notes after them.", "structure": {"cell": {"a": 5.178, "b": 16.104, "c": 5.543}, "sites": [["Cs", "4c", 0, 0.3492, 0.25], ["Ag", "4a", 0, 0, 0], ["Se", "4c", 0, 0.128, 0.25]], "relaxed_in": "r²SCAN+rVV10", "starting_structure": "a calculated one from the Open Quantum Materials Database"}, "values": {"filled_shells": {"Cs 5p": {"electrons_per_atom": 6.0, "centre_eV": -8.35, "lower_mark_eV": -8.5, "upper_mark_eV": -8.2}, "Ag 4d": {"electrons_per_atom": 9.8, "centre_eV": -3.77, "lower_mark_eV": -4.7, "upper_mark_eV": -2.5}, "Se 4p": {"electrons_per_atom": 5.1, "centre_eV": -1.47, "lower_mark_eV": -4.3, "upper_mark_eV": -0.4}}, "shares_within_0.3_eV_of_the_valence_band_top_percent": {"Se 4p": 73, "Ag 4d": 20, "the rest": 7}, "shares_within_0.3_eV_of_the_conduction_band_bottom_percent": {"Se 4p": 13, "Ag 4d": 5, "the rest": 82}, "shares_of_the_highest_filled_state_percent": {"Se 4p": 88, "Ag 4d": 10, "the rest": 1}, "shares_of_the_lowest_empty_state_percent": {"Se 4p": 16, "Ag 4d": 9, "the rest": 75}}, "ground_state": {"method": "r²SCAN+rVV10", "program": "our DFT code", "energy_above_hull_meV_per_atom": 7, "magnetic_order": "none"}, "notes_on_the_results": {"notes": ["The highest energy at which Cs 5p holds most of the states is −8.19 eV, and the next band begins 2.80 eV above that.", "The rest of the states lies in shells that aren't named, such as most elements' outer s, or in no orbital, as between the atoms. At the conduction-band bottom it is so large that the named shells are a poor description. Most metals' empty p shells aren't projected on, so their neighbours' counts and shares take in part of that weight."]}, "run_times": {"this_property": ["Our DFT code, r²SCAN+rVV10 single point with density of states (6 atoms, 5×5×5 k-mesh, 1,210-point k-mesh for the density of states): 12 s on 16 vCPUs (AMD EPYC)."]}}